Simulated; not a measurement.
{"formula": "LaAlIrO6", "space_group": "P-31c", "property": "relaxed structure and formation energy", "method": {"name": "r²SCAN", "program": "dft", "known_error": "On oxides and halides in our tests, it missed measured formation enthalpies by 0.07 eV per atom and volumes by 1% on average. Its competing phases and elements may have used any of our builds. Put on one zero, their energies agreed within 0.13 meV per atom in nine of ten, but about one magnetic run in fifty ended in another state."}, "notes": ["A learned potential took the relaxation's first steps, and DFT finished it. No distortion of lower symmetry was looked for, except any that an order of spins or orbitals brings, so the crystal may be unstable against one.", "The values with spin–orbit coupling rest on a further run, with no atom moved and the spins started along c. All the others leave it out.", "The hull is built from a list of measured and predicted phases of these elements, in the same method. Most of those were relaxed by a learned potential and then loosely by DFT, which in a few left the potential's cell as it was.", "In our tests the cohesive energies of 22 transition metals missed by 0.4 eV per atom on average, and a compound carries its elements' errors in proportion.", "The formation energy is relative to double hcp La, fcc Al, fcc Ir and O₂ molecules.", "Our list of phases has no other structure of this formula, so none was compared.", "Its gap is called direct or indirect in the zone of the magnetic cell, which is twice as large as the crystal's primitive cell and folds its bands.", "The magnetic orders were compared without spin–orbit coupling, which is strong on Ir, and can change which is lowest.", "r²SCAN can choose the wrong magnetic order, or give one to a crystal that really has none."], "caution": "Some of these results are doubtful; see the notes after them.", "values": {"formation_energy_eV_per_atom": -2.315, "energy_above_hull_meV_per_atom": 16, "cohesive_energy_eV_per_atom": 5.84, "band_gap_eV": 0.67, "gap_is_direct": false, "least_direct_gap_eV": 0.82, "density_g_per_cm3": 6.53, "volume_Å3_per_atom": 12.83, "magnetic_order": "antiferromagnetic", "net_moment_μB_per_formula_unit": 0.0, "formation_energy_with_spin_orbit_eV_per_atom": -2.325, "band_gap_with_spin_orbit_eV": 0.64, "dimensions_of_bonding": 3, "is_polar": false, "nearest_neighbours_Å": {"Al–O": 1.9, "Ir–O": 1.93, "La–O": 2.44}, "neighbours": {"La": "6 O at 2.44 Å [LaO₆ octahedron, angles 84 to 96°]", "Al": "6 O at 1.90 Å [AlO₆ octahedron, angles 81 to 95°]", "Ir": "6 O at 1.93 Å [IrO₆ octahedron, angles 80 to 95°]", "O": "1 Al at 1.90 Å, 1 Ir at 1.93 Å (Al–O–Ir 99°) and 1 La at 2.44 Å"}, "shortest_distances_of_other_pairs_Å": {"Al–Ir": 2.92, "La–Al": 3.91, "La–Ir": 3.91}, "lowest_mixture_of_other_formulas": [{"formula": "AlIrO4", "space_group": "I4_1md", "share_of_atoms": 0.444, "formation_energy_eV_per_atom": -1.879, "structure_is_from": "Alexandria"}, {"formula": "La2IrO6", "space_group": "P2_1/c", "share_of_atoms": 0.333, "formation_energy_eV_per_atom": -2.475, "structure_is_from": "Alexandria"}, {"formula": "LaAlO3", "space_group": "R-3c", "share_of_atoms": 0.185, "formation_energy_eV_per_atom": -3.617, "structure_is_from": "the Materials Project"}, {"formula": "O2", "space_group": "C2/m", "share_of_atoms": 0.037, "formation_energy_eV_per_atom": -0.028, "structure_is_from": "the Materials Project"}], "energy_above_that_mixture_meV_per_atom": 16}, "structure": {"cell": {"a": 5.056, "c": 10.434}, "sites": [["La", "2b", 0, 0, 0], ["Al", "2c", "1/3", "2/3", 0.25], ["Ir", "2d", "2/3", "1/3", 0.25], ["O", "12i", 0.0035, 0.3739, 0.1488]], "relaxed_in": "r²SCAN", "before_relaxation": {"source": "a calculated one from the Alexandria database", "space_group": "P-31c", "cell": {"a": 5.113, "c": 10.443}, "sites": [["La", "2b", 0, 0, 0], ["Al", "2c", "1/3", "2/3", 0.25], ["Ir", "2d", "2/3", "1/3", 0.25], ["O", "12i", 0.0049, 0.3736, 0.1476]]}}, "notes_on_the_results": {"notes": ["Through its 6 O, La shares corners with 6 Al and 6 Ir. Through its 6 O, Al shares edges with 3 Ir, and corners with 6 La. Through its 6 O, Ir shares edges with 3 Al, and corners with 6 La.", "The magnetic order is undecided, since the states that were compared may fill their orbitals differently.", "Without a U, the gap in r²SCAN of a compound with moments on an open d shell can be several times too narrow."]}, "run_times": {"relaxation_and_ground_state": ["The learned potential PET-MAD, first guess at the structure, which DFT may not use (18 atoms): 16 s on 4 vCPUs (Intel Xeon).", "r²SCAN single point, 7 runs (18 atoms): from 7 s (75 k-points, light settings) to 14 s (100 k-points, spin-polarised, light settings) on 4 vCPUs (AMD EPYC), summing to 80 s.", "r²SCAN single point, 6 runs (spin-polarised): from 6 s (36 atoms, 50 k-points, light settings) to 23 s (36 atoms, 90 k-points) on 16 vCPUs (AMD EPYC), summing to 78 s.", "r²SCAN relaxation, 2 runs (spin-polarised): 12 s (18 atoms, 108 k-points, 6 steps) and 30 s (36 atoms, 54 k-points, 5 steps) on 16 vCPUs (AMD EPYC).", "r²SCAN single point with band energies, 4 runs (36 atoms, spin-polarised): from 19 s (36 k-points, bands at 14 k-points) to 74 s (90 k-points, bands at 122 k-points) on 16 vCPUs (AMD EPYC), summing to 2.4 min.", "r²SCAN+SOC single point with band energies (36 atoms, 36 k-points, bands at 14 k-points): 4.3 min on 16 vCPUs (AMD EPYC).", "Together these used 2.4 vCPU-hours."]}}